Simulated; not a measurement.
{"formula": "Cd0.75Zn0.25Se", "space_group": "P6_3mc", "property": "random alloy", "of": {"alloy": "Cd1-xZnxSe", "x": 0.25}, "method": {"name": "r²SCAN+rVV10 on a special quasirandom cell of 88 atoms, at 0 K and without the entropy of mixing; the gap is HSE06's without spin–orbit coupling, self-consistent on one k-point, plus what a dense mesh adds in the end members, and with degenerate band edges averaged", "program": "The DFT code, and icet 4.0 for the arrangement", "known_error": "In our tests on 14 alloys of tetrahedral semiconductors, the gap (with spin–orbit coupling, where that was calculated) was on average 0.2 eV narrower than the measured one (mostly at low temperature); outside the nitrides the bowing was on average 0.1 eV off, and usually too small; and six alloys' interaction parameters lay on average 0.03 eV from those fitted to phase diagrams, usually above."}, "notes": ["The gap with spin–orbit coupling is HSE06's, less the 0.12 eV that the coupling takes from the end members' gaps in r²SCAN+rVV10, in proportion.", "The distances are means over each shared site's 4 nearest atoms.", "The formation energy is relative to hcp Cd, hcp Zn and trigonal Se."], "caution": "Some of these results are doubtful; see the notes after them.", "structure": {"cell": {"a": 4.229, "c": 6.914}, "sites": [[{"Cd": 0.75, "Zn": 0.25}, "2b", "1/3", "2/3", 0], ["Se", "2b", "1/3", "2/3", 0.3753]], "relaxed_in": "r²SCAN+rVV10", "starting_structure": "one between the relaxed CdSe and ZnSe, both begun in the structure of CdSe, which is a measured one from the Crystallography Open Database"}, "values": {"band_gap_eV": 1.74, "band_gap_with_spin_orbit_eV": 1.62, "gap_type": "direct", "valence_top_at": "Γ", "conduction_bottom_at": "Γ", "bowing_at_this_x_eV": 0.4, "end_members_gaps_in_this_structure_eV": {"CdSe": 1.58, "ZnSe": 2.52}, "mixing_energy_meV_per_atom": 8.2, "interaction_parameter_eV_per_shared_site": 0.087, "formation_energy_eV_per_atom": -0.743, "density_g_per_cm3": 5.57, "volume_Å3_per_atom": 26.78, "volume_above_vegards_law_percent": -0.2, "mean_nearest_neighbour_distances_Å": {"Cd–Se": 2.64, "Zn–Se": 2.47}}, "ground_state": {"method": "r²SCAN+rVV10", "program": "dft", "energy_above_hull_meV_per_atom": 8}, "notes_on_the_results": {"notes": ["The structure is the supercell's average, in CdSe's symmetry, and the atoms lie up to 0.26 Å from its sites. A learned potential took the relaxation's first steps, and DFT finished it.", "Another structure of this formula, one from the Materials Project in space group P-43m, lies 1 meV per atom below the crystal, which counts as a tie, and has nearly the same volume."]}, "run_times": {"this_property": ["r²SCAN+rVV10 single point, 6 runs (4 atoms): from 7 s (486 k-points) to 16 s (108 k-points, spin-polarised) on 4 vCPUs, summing to 60 s.", "r²SCAN+rVV10 relaxation, 2 runs (4 atoms, 4 steps): 10 s (144 k-points) and 16 s (108 k-points) on 4 vCPUs.", "r²SCAN+rVV10 relaxation (88 atoms, 2×2×2 k-mesh, 4 steps): 29 min on 16 vCPUs (AMD EPYC).", "r²SCAN+rVV10 single point with band energies, 6 runs (4 atoms): from 3 s (144 k-points, bands at 3 k-points) to 8 s (108 k-points, bands at 64 k-points) on 4 vCPUs, summing to 33 s.", "r²SCAN+rVV10 single point with band energies (88 atoms, 1 k-point, bands at 1 k-point): 3.5 min on 16 vCPUs (AMD EPYC).", "The learned potential PET-MAD, first guess at the structure, which DFT may not use (4 atoms): 12 s on 4 vCPUs (Intel Xeon).", "The learned potential PET-MAD, relaxations of the shaken end members, with the choice of their supercell (88 atoms): 26 s on 4 vCPUs (Intel Xeon).", "HSE06 single point with band energies, 4 runs (4 atoms, bands at 1 k-point): from 18 s (196 k-points) to 43 s (22 k-points) on 16 vCPUs (AMD EPYC), summing to 1.8 min.", "icet and the learned potential PET-MAD, search for a special quasirandom structure, and its relaxation to start DFT from (88 atoms): 31 s on 4 vCPUs (Intel Xeon).", "r²SCAN+rVV10+SOC single point with band energies, 2 runs (4 atoms, 22 k-points, bands at 1 k-point): 12 to 15 s each on 4 vCPUs (AMD EPYC).", "HSE06 single point with unfolded bands (88 atoms, 1 k-point, bands at 1 k-point): 11 min on 32 vCPUs (AMD EPYC).", "Together these used 15 vCPU-hours.", "Its runs, timed or not, include those on its pure end members."]}}